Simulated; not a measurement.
{"series": "Pt through openings in monolayer 1T-HfSe₂", "what_changes": "the opening", "about": "These values are gathered from the members' own records, and the series may have further members that aren't given here. A pair of members is compared in the methods that have both. The methods disagree on it if two put it in opposite orders, each by more than any stated margin, and it's otherwise too close to tell if one is within that margin. Signs are counted likewise. A percentage is null where the mean size is within the margin. Agreement between methods doesn't show that they're right.", "quantities": [{"quantity": "the barrier for one neutral atom to pass through, from where it lands on the upper face (0 where it falls into the opening; a low one can hide a deep trap, as it leaves out the energy to get away), in eV", "methods_and_checks": ["Plane-wave PAW DFT in our DFT code, on a neutral, free-standing sheet. r²SCAN+rVV10 (in TaS₂ and NbS₂, rev-vdW-DF2) relaxed the minima and paths, which the learned potential PET-MAD-S 1.6 proposed, and the other functionals are single points at its structures. The barriers are unchecked, as we found no measured one for a metal's passage through a known opening. Against related measurements, mostly on supported sheets or bulk crystals, r²SCAN+rVV10 missed two of our marks. Taking a top under the free atom's energy plus 0.3 eV as passable, it gave 4 of 5 reported outcomes (3 of them inferred with DFT's help), but not the only one that was blocked, Au at bilayer silica. For K on graphene it gave a binding 46% (0.46 eV) stronger, and a height just over 7% lower, than those on graphite, against marks of 25% and 7%. It met our marks on 6 bond lengths in graphene's holes (1.2% off on average; 4 are EXAFS fits of N-doped carbon powders) and on adatoms' sites and magnetism (5 of 6 right, but not Co's site). The search can miss a lower path or minimum. A second one, with other random starts and twice the effort, moved 5 of 58 random cases' barriers by over 0.1 eV: one down by 0.4 eV (53%), and four up by 8 to 14%. Another learned potential led DFT to a barrier over 0.1 eV lower in 2 of 27 (by 4 to 5%), and to such a deeper minimum in 1 of 28 (by 7% of its binding). Cells about twice as large moved 10 barriers by 0.05 eV on average (1.5% of their mean, but 45% of the smallest), and their binding energies by up to 7%, though the cases that depend most on the k-mesh weren't among them. In 4 cases VASP, on the same structures, differed by up to 0.02 eV in the barrier (at most 8%) and up to 0.13 eV in the binding energy (29% of that one)."], "members": [{"member": "no defect", "r²SCAN+rVV10": 1.37, "HSE06+rVV10": 1.43, "rev-vdW-DF2": 1.31, "RPBE": 1.46}, {"member": "one Se vacancy in the upper face", "note": "In r²SCAN+rVV10 the opening holds the atom 3.0 eV more tightly than the perfect sheet does, so getting away costs more than passing.", "r²SCAN+rVV10": 2.11, "HSE06+rVV10": 2.08, "rev-vdW-DF2": 2.04, "RPBE": 2.24}, {"member": "two Se vacancies, one in each face and as close as they can be", "note": "In r²SCAN+rVV10 the opening holds the atom 3.1 eV more tightly than the perfect sheet does, so getting away costs more than passing. The finer k-mesh moved r²SCAN+rVV10's barrier from 1.13 to 0.97 eV, so it probably depends on the cell's size too. On that mesh the guest leaves a band partly filled, which at this coverage costs an energy that a lone atom wouldn't pay. ", "r²SCAN+rVV10": 0.97, "HSE06+rVV10": 0.96, "rev-vdW-DF2": 0.95, "RPBE": 1.1}], "agreement": {"margin": 0.1, "all methods": {"on_each_member's_sign": {"agree": 3, "disagree": 0}, "on_each_pair's_order": {"agree": 3, "disagree": 0}}, "HSE06+rVV10 against r²SCAN+rVV10": {"on_each_member's_sign": {"agree": 3, "disagree": 0}, "on_each_pair's_order": {"agree": 3, "disagree": 0}, "mean_difference": 0.00667, "mean_absolute_difference_as_percent_of_the_mean_size": 2.2, "mean_absolute_difference_in_changes_between_members_as_percent_of_their_mean_size": 7.9}, "rev-vdW-DF2 against r²SCAN+rVV10": {"on_each_member's_sign": {"agree": 3, "disagree": 0}, "on_each_pair's_order": {"agree": 3, "disagree": 0}, "mean_difference": -0.05, "mean_absolute_difference_as_percent_of_the_mean_size": 3.4, "mean_absolute_difference_in_changes_between_members_as_percent_of_their_mean_size": 4.4}, "RPBE against r²SCAN+rVV10": {"on_each_member's_sign": {"agree": 3, "disagree": 0}, "on_each_pair's_order": {"agree": 3, "disagree": 0}, "mean_difference": 0.117, "mean_absolute_difference_as_percent_of_the_mean_size": 7.9, "mean_absolute_difference_in_changes_between_members_as_percent_of_their_mean_size": 3.5}}}, {"quantity": "the atom's binding energy in the deepest minimum that was found at the opening with the sheet's atoms in their places, from the free atom (positive where it binds), in eV", "methods_and_checks": ["Plane-wave PAW DFT in our DFT code, on a neutral, free-standing sheet. r²SCAN+rVV10 (in TaS₂ and NbS₂, rev-vdW-DF2) relaxed the minima and paths, which the learned potential PET-MAD-S 1.6 proposed, and the other functionals are single points at its structures. The barriers are unchecked, as we found no measured one for a metal's passage through a known opening. Against related measurements, mostly on supported sheets or bulk crystals, r²SCAN+rVV10 missed two of our marks. Taking a top under the free atom's energy plus 0.3 eV as passable, it gave 4 of 5 reported outcomes (3 of them inferred with DFT's help), but not the only one that was blocked, Au at bilayer silica. For K on graphene it gave a binding 46% (0.46 eV) stronger, and a height just over 7% lower, than those on graphite, against marks of 25% and 7%. It met our marks on 6 bond lengths in graphene's holes (1.2% off on average; 4 are EXAFS fits of N-doped carbon powders) and on adatoms' sites and magnetism (5 of 6 right, but not Co's site). The search can miss a lower path or minimum. A second one, with other random starts and twice the effort, moved 5 of 58 random cases' barriers by over 0.1 eV: one down by 0.4 eV (53%), and four up by 8 to 14%. Another learned potential led DFT to a barrier over 0.1 eV lower in 2 of 27 (by 4 to 5%), and to such a deeper minimum in 1 of 28 (by 7% of its binding). Cells about twice as large moved 10 barriers by 0.05 eV on average (1.5% of their mean, but 45% of the smallest), and their binding energies by up to 7%, though the cases that depend most on the k-mesh weren't among them. In 4 cases VASP, on the same structures, differed by up to 0.02 eV in the barrier (at most 8%) and up to 0.13 eV in the binding energy (29% of that one)."], "members": [{"member": "no defect", "r²SCAN+rVV10": 4.7, "HSE06+rVV10": 4.6, "rev-vdW-DF2": 4.72, "RPBE": 3.72}, {"member": "one Se vacancy in the upper face", "r²SCAN+rVV10": 7.69, "HSE06+rVV10": 7.32, "rev-vdW-DF2": 7.23, "RPBE": 6.19}, {"member": "two Se vacancies, one in each face and as close as they can be", "note": "The finer k-mesh moved r²SCAN+rVV10's barrier from 1.13 to 0.97 eV, so it probably depends on the cell's size too. On that mesh the guest leaves a band partly filled, which at this coverage costs an energy that a lone atom wouldn't pay. ", "r²SCAN+rVV10": 7.8, "HSE06+rVV10": 7.38, "rev-vdW-DF2": 7.53, "RPBE": 6.48}], "agreement": {"margin": 0.1, "all methods": {"on_each_member's_sign": {"agree": 3, "disagree": 0}, "on_each_pair's_order": {"agree": 2, "disagree": 0, "too_close_to_tell": 1}}, "HSE06+rVV10 against r²SCAN+rVV10": {"on_each_member's_sign": {"agree": 3, "disagree": 0}, "on_each_pair's_order": {"agree": 2, "disagree": 0, "too_close_to_tell": 1}, "mean_difference": -0.297, "mean_absolute_difference_as_percent_of_the_mean_size": 4.4, "mean_absolute_difference_in_changes_between_members_as_percent_of_their_mean_size": 10.3}, "rev-vdW-DF2 against r²SCAN+rVV10": {"on_each_member's_sign": {"agree": 3, "disagree": 0}, "on_each_pair's_order": {"agree": 3, "disagree": 0}, "mean_difference": -0.237, "mean_absolute_difference_as_percent_of_the_mean_size": 3.7, "mean_absolute_difference_in_changes_between_members_as_percent_of_their_mean_size": 15.5}, "RPBE against r²SCAN+rVV10": {"on_each_member's_sign": {"agree": 3, "disagree": 0}, "on_each_pair's_order": {"agree": 3, "disagree": 0}, "mean_difference": -1.27, "mean_absolute_difference_as_percent_of_the_mean_size": 18.8, "mean_absolute_difference_in_changes_between_members_as_percent_of_their_mean_size": 16.8}}}]}